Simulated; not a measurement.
{"formula": "Nb6AlSn", "space_group": "Pm-3", "property": "optical response and colour of a metal", "method": {"name": "r²SCAN", "program": "dft", "known_error": "In our tests on 21 metals, its reflectance near 633 nm missed the measured one by 4 percentage points in the median, but by 19 to 28 in copper, TiN and AuAl₂, and in an earlier test by 38 in VN."}, "notes": ["The spectrum is that of independent particles, without local fields or spin–orbit coupling. The free electrons' damping isn't calculated, but taken as 0.1 eV. The transitions between bands are smeared by 0.1 eV, and their lifetimes, which would smooth peaks and dips, are left out.", "A reflectance is a flat surface's at normal incidence, and the colour is that of its mirror reflection in daylight. They and ε are means over polarisations. The film is free-standing and has that mean ε, and the sunlight is AM1.5G. The sphere is far smaller than the wavelength, and a value for a range is a mean over photon energy. The dip is the lowest clear local minimum from 390 to 750 nm, and its place is only rough.", "These are the figures of the magnetic order that is given, and can change much with that order. The plasma energy and colour can be far off if the moments are false.", "The lowest plasmon is taken as the first energy at which ε₁ rises through zero with an ε₂ under 2, or under 5 if that zero is sharp. The strongest peak of energy loss can lie far higher. Over 8 eV ε₁ often grazes zero, so the plasmon can be many eV wide, and another zero could have counted. Its energy hasn't been tested against measurement."], "caution": "The crystal's structure or ground state is in some doubt; see the notes after the results.", "structure": {"cell": {"a": 5.245}, "sites": [["Nb", "6f", 0.2411, 0, 0.5], ["Al", "1a", 0, 0, 0], ["Sn", "1b", 0.5, 0.5, 0.5]], "relaxed_in": "r²SCAN", "starting_structure": "a calculated one from the Materials Project"}, "values": {"unscreened_plasma_energy_of_free_electrons_eV": 3.77, "lowest_plasmon_eV": 19.08, "interband_onset_eV": null, "reflectance_percent": {"450 nm": 56, "550 nm": 56, "633 nm": 58, "650 nm": 58}, "permittivity_at_633_nm": {"ε1": 0.31, "ε2": 27}, "dip_in_reflectance": {"wavelength_nm": 490, "reflectance_percent": 53}, "interband_ε2": {"0.5 eV": 88, "0.75 eV": 54, "1 eV": 38, "1.25 eV": 38, "1.5 eV": 31, "2 eV": 26, "3 eV": 21, "5 eV": 10}, "colour_CIELAB": {"L*": 80, "a*": 2, "b*": 1, "C*": 2}, "sunlight_absorbed_by_an_opaque_piece_percent": 38, "daylight_through_a_10_nm_film_percent": 19, "absorption_of_a_small_sphere_in_water_um2_per_um3": {"400 to 700 nm": 11, "700 to 1350 nm": 4.4}, "mean_interband_ε2_from_800_to_2500_nm": 46}, "ground_state": {"method": "r²SCAN", "program": "dft", "energy_above_hull_meV_per_atom": 23, "magnetic_order": "ferromagnetic", "kind_of_order_is_decided_in_this_method": false}, "notes_on_the_results": {"notes": ["The mean ε₁ first rises through zero at 1.72 eV, but with an ε₂ of 26 that is too damped to count as a plasmon. The lowest zero that is sharp, or has little loss, is the plasmon at 19.08 eV.", "The mean ε₂ of the transitions between bands is already over 1 at 0.3 eV, the lowest energy that is looked at, so no onset is given. A clear window, in which it stays under 1 just above the plasmon, is looked for only where the plasmon lies under 5 eV.", "The absorption of a small sphere of it in water has no strong, clear peak between 0.5 and 5 eV, but rises to 52 μm² per μm³ by 5 eV. The sphere's plasmon needs ε₁ near −3.5 and a small ε₂.", "The remaining notes are on the crystal's structure and ground state.", "The magnetic order is undecided, since the lowest states are too close to rank with confidence. DFT often gives a metal weak moments that the real one lacks, so this one's may not be real."]}, "run_times": {"this_property": ["r²SCAN single point with independent-particle optics (8 atoms, 686 k-points, 122 bands, k·p interpolation between the k-points, spin-polarised): 1.7 min on 4 vCPUs (AMD EPYC)."]}}